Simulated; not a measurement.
{"formula": "Bi2WO6", "space_group": "Pca2_1", "property": "point defect", "of": {"defect": "Bi vacancy", "site": ["Bi", "4a", 0.0228, 0.0768, 0]}, "method": {"name": "HSE06 supercell at one k-point, with the atoms held where r²SCAN left them after a search in PBEsol, and corrected for its size", "program": "VASP 6.6.1, with our DFT code for the band gap and the permittivities, and pydefect 0.10.1 for the correction", "known_error": "This sort of defect wasn't checked systematically, but donors' levels deeper than 0.1 eV were 0.3 eV from measured ones on average, and anion vacancies' 0.5 eV."}, "notes": ["At a charge of −1 or above, the vacancy's holes can bond the anions around it in many ways. So further starting structures brought those anions together, or moved one towards the empty site. The most promising new structures, if any, were also relaxed in r²SCAN, and count where it finds them clearly lower. A still lower one isn't ruled out.", "Each charge's spin was chosen at a k-point that splits degenerate levels, and in PBEsol unless another came close there, so a higher one may be the true one. Only the nearest neighbours are listed, so longer bonds may be left out.", "In such a compound of Bi and W, HSE06's gap may be too wide as well as too narrow, and the levels' depths err with it."], "caution": "Some of these results are doubtful; see the notes after them.", "structure": {"cell": {"a": 5.48, "b": 16.569, "c": 5.5}, "sites": [["Bi", "4a", 0.0228, 0.0768, 0], ["Bi", "4a", 0.0242, 0.5768, 0.4917], ["W", "4a", -0.0042, 0.7503, 0.0297], ["O", "4a", 0.0701, 0.1422, 0.6092], ["O", "4a", 0.0755, 0.643, 0.0977], ["O", "4a", 0.2149, 0.7694, 0.7952], ["O", "4a", 0.2283, 0.2688, 0.8498], ["O", "4a", 0.2356, 1.0003, 0.2863], ["O", "4a", 0.2352, 0.5005, 0.7766]], "relaxed_in": "r²SCAN", "starting_structure": "a measured one from the Crystallography Open Database"}, "values": {"host_band_gap_eV": 3.35, "stable_charges": [2, 1, -3], "transition_levels": [{"charges": "+2/+1", "above_valence_band_eV": 0.81, "below_conduction_band_eV": 2.54}, {"charges": "+1/-3", "above_valence_band_eV": 1.36, "below_conduction_band_eV": 2.0}]}, "ground_state": {"method": "r²SCAN", "program": "our DFT code", "energy_above_hull_meV_per_atom": 0, "magnetic_order": "none"}, "notes_on_the_results": {"notes": ["Charges from +3 to −3 were calculated, in a supercell of 144 atoms whose images lie 11.0 Å apart. There, at one mean-value k-point, away from Γ, VASP relaxed 57 defect structures with PBEsol, and then, with r²SCAN, the best at each charge that the defect held. A relaxation stops, often at its first step in the second functional, once it is predicted to gain under 4 meV more in the first or 8 meV in the second, and that gain is counted. One that runs out of steps may have up to 50 meV left. The size correction (after Kumagai and Oba) uses a static permittivity of 34 to 49 by axis. Of two sites it is on the one that is lowest at a charge of −3, by 0.03 eV in PBEsol. Its other charges were started only there, and on another site its levels may differ.", "VASP then ran HSE06 on eight of the defect's structures and on the perfect cell, with the atoms held. Those are the states that were stable in r²SCAN or might become so, and the hybrid hasn't tested any other charge. The valence-band top is the perfect cell's highest level, moved by r²SCAN's step from its k-point to the true top, and the gap of 3.4 eV is HSE06's by our DFT code. These values leave out spin–orbit coupling, which narrows the ground state's gap by 0.03 eV.", "As the Fermi level rises through the gap, the defect's charge goes from +2 to +1, then −3. (+2/+1) lies 0.81 eV above the valence-band top and 2.54 eV below the conduction-band bottom. (+1/−3) lies 1.36 eV above the valence-band top and 2.00 eV below the conduction-band bottom. It takes more than one electron at once (negative U), and there the charge 0 lies 0.46 eV higher, −1 lies 0.70 eV higher and −2 lies 0.78 eV higher.", "Counting from the valence-band top, the study from r²SCAN's energies, in the same gap, has (+2/+1) at 0.87 eV; (+1/−3) at 1.26 eV.", "At a charge of −3, its 6 nearest O (at first 2.18 to 2.57 Å away) move about 0.2 Å outwards. At a charge of +1, with two unpaired electrons and 96% of the atoms' spin on two O, one O atom nearby moves 1.2 Å towards the site, and then has 1 O at 1.22 Å, while one other O atom moves 1.0 Å towards the site. At a charge of +2, with one unpaired electron and 74% of the atoms' spin on two O, one O atom nearby moves 2.4 Å, into the empty site, and then has 2 O at 1.35 to 1.37 Å.", "At a charge of 0, HSE06 leaves a force of 1.8 eV/Å, net of any in the perfect cell, on an atom of a localised state that misses being stable by 0.46 eV, so that state might gain up to some tenths of an eV by relaxing.", "The remaining notes are on the crystal's structure and ground state.", "Without spin–orbit coupling, a wide gap in r²SCAN of an oxide of Bi is typically within about 10% of the measured edge of absorption."]}, "run_times": {"this_property": ["Our DFT code, r²SCAN single point (36 atoms, 18 k-points): 54 s on 4 vCPUs (Intel Xeon Platinum 8488C).", "Our DFT code, HSE06 single point with band energies (36 atoms, 18 k-points, bands at 1 k-point): 3.6 min on 16 vCPUs (AMD EPYC).", "Our DFT code, r²SCAN single point with band energies (36 atoms, 36 k-points, bands at 4 k-points): 41 s on 4 vCPUs (AMD EPYC).", "Our DFT code, r²SCAN DFPT Γ-point phonons, permittivity and Born charges with their ground state (36 atoms, 32 k-points, further k-points of its own for the field's response): 10 s on one H100 GPU.", "pydefect, finite-size charge corrections, 77 runs: 2 to 8 s each on 4 vCPUs, summing to 3.7 min.", "Its runs, timed or not, include those on the perfect crystal, and the semilocal search for the defect's structures."]}}